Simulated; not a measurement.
{"formula": "TaNbAu2", "space_group": "Pmma", "property": "Mössbauer parameters", "of": {"nucleus": "197Au"}, "method": {"name": "r²SCAN", "program": "dft", "known_error": "Those of linear gold(I) were 11 to 38% too small, and those of square-planar gold(III) up to 1.9 mm/s off, most of all where the measured one is near zero."}, "notes": ["Spin–orbit coupling is left out, which can move the gradients at and beside Ta and Au. In our tests it moved some heavy elements' by next to nothing, and Bi's in Bi₂Se₃ by over half.", "Where the asymmetry is near 1, the signs and Vzz's axis say little.", "The line was fitted to shifts from −1.47 to +2.45 mm/s, so one outside that range may be further off."], "caution": "Some of these results are doubtful; see the notes after them.", "structure": {"cell": {"a": 3.792, "b": 4.278, "c": 8.705}, "sites": [["Ta", "2e", 0.25, 0, 0.1282], ["Nb", "2f", 0.25, 0.5, 0.8708], ["Au", "2e", 0.25, 0, 0.6305], ["Au", "2f", 0.25, 0.5, 0.3714]], "relaxed_in": "r²SCAN", "starting_structure": "a calculated one from the Alexandria database"}, "values": {"sites": {"Au1": {"isomer_shift_mm_per_s": null, "quadrupole_splitting_mm_per_s": 0.6, "Vzz_1e21_V_per_m2": 5.09, "asymmetry": 0.87, "Vzz_axis": "along a"}, "Au2": {"isomer_shift_mm_per_s": null, "quadrupole_splitting_mm_per_s": -0.52, "Vzz_1e21_V_per_m2": -4.34, "asymmetry": 0.94, "Vzz_axis": "along c"}}}, "ground_state": {"method": "r²SCAN", "program": "dft", "energy_above_hull_meV_per_atom": 50, "magnetic_order": "none"}, "notes_on_the_results": {"notes": ["The parameters are for atoms at rest. Velocities are for the γ ray of 77.3 keV. The splitting has the sign of eQVzz, for the ground level's tabulated quadrupole moment Q of +547 mb (Stone, IAEA, INDC(NDS)-0833, 2021). A site's number counts its element's sites in the structure's order.", "At Au1 the isomer shift comes out as +2.54 mm/s.", "At Au1, a coarser mesh of k-points changes the quadrupole splitting by 0.07 mm/s.", "At Au2 the isomer shift comes out as +2.38 mm/s.", "At Au2, a coarser mesh of k-points changes the quadrupole splitting by 0.06 mm/s.", "By Löwdin's projections in the DFT code, Au1's d orbitals hold 9.64 electrons, and dxy + dx²−y² − (dxz + dyz)/2 − dz² is −0.01, with z along the axis of Vzz; Au2's d orbitals hold 9.64 electrons, and dxy + dx²−y² − (dxz + dyz)/2 − dz² is +0.03, with z along the axis of Vzz. These counts move charge from anions to cations, so they compare only between sites with like neighbours, and to about 0.03 electron. A positive imbalance makes Vzz more positive, but uneven p orbitals, which aren't counted, often outweigh it.", "The isomer shift is against a source in Pt, from the density at the nucleus by a straight line that is fitted to the measured shifts of 12 sites. It misses those by nearly a fifth of their range, so the shift isn't given as a value."]}, "run_times": {"this_property": ["r²SCAN single point with electric field gradients (8 atoms, 2,744 k-points): 86 s on 4 vCPUs (Intel Xeon).", "r²SCAN single point with electric field gradients on a coarser k-mesh as a check (8 atoms, 1,320 k-points): 2.8 min on 4 vCPUs (Intel Xeon).", "r²SCAN single point (8 atoms, 648 k-points): 63 s on 4 vCPUs (Intel Xeon).", "Together these used 21 vCPU-minutes."]}}